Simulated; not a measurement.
{"fragment": "Mo((CH3)3CN)2(N(CH3)2)2", "formula": "MoC12H30N4", "covered_by": "H*, 8 in the cell, or 4.8 a nm²", "face": "tetragonal MoSi₂(112)", "about": "Part of a network of reactions for the thermal atomic layer deposition of MoSi2 on itself. The slab was cut from the crystal at rev-vdW-DF2's lattice (a = 3.215, c = 7.867 Å), and is 8.3 Å thick, with its lowest 57% of atoms held and Si outermost. In rev-vdW-DF2 it had the lowest surface energy of 19 endings of 9 low-index faces that aren't polar, each in its smallest cell, at chemical potentials midway between those of the film's equilibria with its two neighbouring solids. In rev-vdW-DF2's tests of this slab with Cl, CO and an adatom, a finer k-mesh than the energies' moved an energy of adsorption by up to 0.02 eV (1.8%), a wider cell (where the site was the same) by 0.03 eV (2.3%), and more held layers by 0.09 eV (7.4%), where the percentages are of those energies' mean size. Its outer atoms shift off their symmetric places, in patterns that lie within 0.02 eV a cell of one another. The film is taken to be this form of the crystal, though it may grow in another, or be amorphous.", "method": "Plane-wave PAW DFT in our DFT code. rev-vdW-DF2 made the structures and vibrations, from starts that learned potentials proposed, and r²SCAN+rVV10, optB88-vdW and RPBE are single points on those structures. optB88-vdW is close kin to rev-vdW-DF2, so their agreement shows little. RPBE has no dispersion, so it binds large fragments too weakly, to the slab and to each other. A star marks what is adsorbed. Energies are electronic, with no zero-point energy unless they say so. PET-MAD ran with D3 dispersion. The slab is Mo32Si80, with its lowest 64 atoms held, in a cell of 1.65 nm² by 30 Å, with a dipole correction. Its k-mesh is 2×2 shifted for structures and 2×2 shifted for energies, which are extrapolated from a Gaussian smearing of 0.2 eV. Each energy had a search for lower electronic states. rev-vdW-DF2's also tested for a magnet, and the other methods have spin only where it found one. In a bond or a structure the slab's atoms are marked (s) and the layer's (l), and z is from the slab's highest atom under the layer alone. Atoms count as bonded within 1.22 times the sum of their covalent radii plus 0.1 Å, and hollows of different stacking aren't told apart. Wavenumbers are with the slab held still, so by the reduced mass the stretch of a bond to one of its atoms is too low, by up to about half where that atom is much the lighter. The layer is held still too, so the stretch of a heavy atom's bond to one of its light atoms can be several times too low. The layer's copies are spectators, and whatever the equation names is added to them. Every structure has that same count, which stay whole on the slab but are arranged anew, and its energy is taken against the layer alone, as its own search arranged it, which needn't be the lowest way. What is added can squeeze the spectators into the rest of a small cell, which can cost more than on a wide face at this coverage. Only a metal atom that is added, bare or in a complex, may bond to spectators, and not if one of its ligands is their like. Any other bond to one counts as another species, and so as another step. Whether such a layer would form, or last at a process's temperature, isn't tested here.", "the_layer_alone_in_rev-vdW-DF2": {"copies_by_their_bonds": {"H to 1 Si": 7, "H to 1 Mo and 1 Si": 1}}, "known_errors": ["Against 9 binding energies of H, O and small molecules on Ru, Rh and Ir, derived from measurements, the mean absolute error was 0.33 eV (29% of the mean size) in rev-vdW-DF2, 0.49 (43%) in r²SCAN+rVV10, 0.33 (29%) in optB88-vdW and 0.29 (25%) in RPBE. In rev-vdW-DF2, all of them were too strong. RPBE's error is mostly that of NH₃ and two alkanes, which it binds too weakly or not at all. In rev-vdW-DF2, 7 differences between them of over 0.2 eV (0.61 on average) were 25% off, and 100% had the right sign. So rev-vdW-DF2 missed our pass mark (0.2 eV and 25%, with differences under 50% off and 85% right in sign). Trends between faces are barely tested. No measured case had a halogen, a precursor or a large ligand, or was on Mo or a compound.", "In all 26 whole reactions that were checked against tabulated enthalpies (of metal halides, carbonyls and RuO₄), all four methods put the way from the gaseous precursor to the film too far uphill, by a mean 1.6 to 1.9 eV a molecule (47% to 57% of the mean size). Their spread doesn't show this error, and how it's shared among the steps is unknown.", "That check is of clean faces. Among spectators only two values were checked, water's binding among O on Ru and CO's barrier to burning among O on Rh (with 0.44 of a layer, against the measured 0.5), and the mean absolute error was 0.18 eV (20% of the mean size) in rev-vdW-DF2, 0.33 (37%) in r²SCAN+rVV10, 0.18 (21%) in optB88-vdW and 0.27 (30%) in RPBE. These are too few for a pass.", "A lower arrangement may exist. A fragment that is no step's reactant has seldom had such a start.", "Of 161 random states and tops on covered faces, a search twice as long from another seed found one lower by over 0.1 eV for 29 (18%), by 1.12 eV at most, and only a higher one for 25. It found one for 1 of the 2 that had none.", "In 14 random cases with no spin in the narrower cells, VASP's r²SCAN+rVV10 gave the saddles' heights over their two ends within 0.008 eV of this program's on average (1.0% of their mean size), and 0.04 eV at worst."], "search": "The learned potential PET-MAD relaxed 56 starts, and then 48 changes to the lowest. The starts brought the free molecule down onto the layer or into a hole in it, or took its poses from the clean face, so a lower form may lie behind a barrier. One more had DFT's state on the clean face, held while the spectators settled. Some were set aside, as it broke up (2 starts); one of the slab's atoms left its site (1 start). Another learned potential relaxed the lowest again. DFT relaxed 7 of the proposed structures. The given state is from one that was taken from the path of a step.", "reaction": "Mo((CH3)3CN)2(N(CH3)2)2(g) → Mo((CH3)3CN)2(N(CH3)2)2*", "its_energy_eV": {"covered": {"rev-vdW-DF2": -2.85, "r²SCAN+rVV10": -3.25, "optB88-vdW": -2.98, "RPBE": 0.41, "range": "3.66 eV, 154% of their mean size (0.40 eV without RPBE)", "signs": "differ, but only by RPBE's"}, "clean": {"rev-vdW-DF2": -3.08, "r²SCAN+rVV10": -3.47, "optB88-vdW": -3.25, "RPBE": -0.06}}, "rise_from_the_clean_face_eV": {"rev-vdW-DF2": 0.23, "r²SCAN+rVV10": 0.21, "optB88-vdW": 0.27, "RPBE": 0.47, "range": "0.26 eV, 88% of their mean size (0.06 eV without RPBE)", "signs": "agree"}, "entrance": "PET-MAD pressed the molecule through the layer onto the slab and lifted it off in several ways, and DFT relaxed only the highest point of the lowest one or two, with the height of its centre held and springs that keep its bonds from stretching far, which can raise it. A point whose layer then moved by over 0.8 Å is passed over, so the easiest way in may be lower. It lay 3.0 Å from the slab, and at -0.54 eV against the free molecule in rev-vdW-DF2. So no clear barrier over the gas was seen, but the potential may hide one further in. The layer moved by up to 0.5 Å in that relaxation, so a point further in may lie higher.", "in_rev-vdW-DF2": {"bonded": "Mo to 1 Mo and 1 Si; N to 1 Si (×2)", "bonded_on_the_clean_face": "Mo to 1 Mo and 2 Si; N to 1 Si (×2)", "bonds_to_the_slab_Å": {"Mo1–Si(s)": [2.83], "Mo1–Mo(s)": [3.07], "N15–Si(s)": [1.76], "N43–Si(s)": [1.83]}, "own_bonds_Å": {"C2–C6": 1.54, "C6–C7": 1.54, "C6–C11": 1.54, "Mo1–N15": 1.99, "C6–N15": 1.5, "C16–C20": 1.54, "C20–C21": 1.53, "C20–C25": 1.54, "Mo1–N29": 1.74, "C20–N29": 1.46, "Mo1–N34": 1.96, "C30–N34": 1.45, "N34–C35": 1.45, "Mo1–N43": 2.47, "C39–N43": 1.48, "N43–C44": 1.48}, "bader_charge_e": -0.81, "bader_charges_e": {"Mo1": 1.82, "C2": 0.01, "C6": 0.34, "C7": 0.03, "C11": 0.01, "N15": -1.49, "C16": 0.02, "C20": 0.38, "C21": 0.03, "C25": 0.03, "N29": -0.98, "C30": 0.35, "N34": -1.03, "C35": 0.32, "C39": 0.29, "N43": -1.36, "C44": 0.3}, "work_function_eV": {"the_layer_alone": 4.91, "with_it": 3.59}, "to_the_nearest_spectators_Å": ["H17–H(l) 2.07", "H23–H(l) 2.18", "H23–H(l) 2.23"], "structure_Å": "Mo1 0.00 0.00 1.86; C2 2.15 3.44 2.70; H3 2.74 3.96 3.47; H4 2.45 3.84 1.72; H5 1.09 3.67 2.85; C6 2.41 1.93 2.77; C7 2.12 1.41 4.19; H8 2.53 0.40 4.33; H9 2.61 2.08 4.91; H10 1.05 1.39 4.40; C11 3.91 1.66 2.50; H12 4.24 2.12 1.56; H13 4.51 2.11 3.31; H14 4.12 0.59 2.46; N15 1.56 1.23 1.76; C16 -1.20 3.04 4.02; H17 -1.12 3.53 3.04; H18 -0.21 2.98 4.48; H19 -1.84 3.66 4.66; C20 -1.85 1.65 3.87; C21 -3.29 1.85 3.38; H22 -3.82 0.89 3.29; H23 -3.30 2.35 2.40; H24 -3.84 2.48 4.10; C25 -1.85 0.93 5.23; H26 -0.83 0.79 5.61; H27 -2.34 -0.05 5.15; H28 -2.41 1.54 5.96; N29 -1.10 0.84 2.92; C30 0.58 -1.66 4.39; H31 0.71 -2.76 4.50; H32 -0.45 -1.40 4.62; H33 1.25 -1.18 5.13; N34 0.94 -1.25 3.04; C35 2.22 -1.77 2.63; H36 2.53 -1.33 1.67; H37 2.19 -2.87 2.50; H38 3.00 -1.54 3.38; C39 -1.22 -3.18 2.29; H40 -1.34 -3.17 3.38; H41 -1.86 -3.98 1.87; H42 -0.17 -3.41 2.04; N43 -1.61 -1.87 1.73; C44 -2.96 -1.55 2.25; H45 -3.33 -0.62 1.80; H46 -3.67 -2.36 2.02; H47 -2.91 -1.42 3.34; Mo(s) -0.12 -0.10 -1.20; Si(s) 1.63 1.38 0.01; Si(s) -1.62 -1.96 -0.10; H(l) -1.64 4.78 1.47; H(l) -5.01 1.40 1.44; H(l) -2.98 3.34 0.43"}, "run_times": ["a search for a fragment's layers with the learned potential PET-MAD (151 atoms): 2,622 s on 16 vCPUs (AMD EPYC).", "anneals by molecular dynamics, and relaxations with a learned potential, and not DFT (120 atoms): 87 s on one shared H100.", "relaxations with a learned potential, and not DFT, 2 runs (120 to 167 atoms): 2 s each on one shared H100.", "rev-vdW-DF2 relaxation of a slab in our DFT code, 11 runs (120 to 167 atoms): 91 to 1,413 s each on 16 vCPUs (AMD EPYC, Intel Xeon).", "rev-vdW-DF2 single point on a slab in our DFT code, with a search for lower electronic states, 7 runs (120 to 167 atoms): 57 to 479 s each on 16 vCPUs (AMD EPYC, Intel Xeon).", "a search for a fragment's poses with the learned potential PET-MAD (159 atoms): 3,012 s on 16 vCPUs (AMD EPYC).", "a search for a fragment's poses among spectators with the learned potential PET-MAD (167 atoms): 2,871 s on 16 vCPUs (Intel Xeon).", "a search for spectators' places around a held fragment with the learned potential PET-MAD (167 atoms): 173 s on 16 vCPUs (AMD EPYC).", "r²SCAN+rVV10 single point on a slab in our DFT code, with a search for lower electronic states, 4 runs (120 to 167 atoms): 119 to 273 s each on 16 vCPUs (AMD EPYC, Intel Xeon).", "optB88-vdW single point on a slab in our DFT code, with a search for lower electronic states, 4 runs (120 to 167 atoms): 39 to 129 s each on 16 vCPUs (AMD EPYC, Intel Xeon).", "RPBE single point on a slab in our DFT code, with a search for lower electronic states, 4 runs (120 to 167 atoms): 30 to 53 s each on 16 vCPUs (AMD EPYC, Intel Xeon).", "rev-vdW-DF2 force constants of an adsorbate by finite differences in our DFT code, 8 runs (167 atoms): 690 to 2,661 s each on 16 vCPUs (AMD EPYC, Intel Xeon).", "rev-vdW-DF2 relaxation with a molecule's height held in our DFT code, with the learned potential PET-MAD choosing the steps, 2 runs (167 atoms): 390 to 540 s each on 16 vCPUs (AMD EPYC)."]}